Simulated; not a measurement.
{"formula": "TiPd3Be2", "space_group": "P4/mmm", "property": "plasma frequency and Fermi velocity", "method": {"name": "r²SCAN", "program": "The DFT code and BoltzTraP2 26.3.1", "known_error": "In our tests on 28 metals, its plasma frequencies missed the measured ones by 13% in the median and were mostly too high, most of all in the magnets Fe and FeSn, at 1.7 and 2.6 times the measured."}, "notes": ["BoltzTraP2 interpolated the bands from 364 irreducible k-points. The sums over the Fermi surface are at 300 K, without spin–orbit coupling. The plasma frequency is Drude's, unscreened. All electrons are taken to have one mean free path λ, which isn't calculated. Correlations that make electrons heavier are left out.", "These are the figures of the magnetic order that is given, and can change much with that order.", "The remaining notes are on the crystal's structure and ground state.", "r²SCAN can give a metal moments that are too large, or that the real one lacks, and can choose the wrong order."], "caution": "The crystal's structure or ground state is in some doubt; see the notes after the results.", "values": {"plasma_frequency_eV": 4.05, "rms_fermi_velocity_1e5_m_per_s": 5.35, "resistivity_times_mean_free_path_1e-16_ohm_m2": 17.4, "lowest_plasma_frequency_eV": 3.83, "highest_plasma_frequency_eV": 4.15, "resistivity_times_mean_free_path_along_best_axis_1e-16_ohm_m2": 15.4, "resistivity_times_mean_free_path_along_worst_axis_1e-16_ohm_m2": 23.8}, "structure": {"cell": {"a": 2.786, "c": 9.674}, "sites": [["Ti", "1a", 0, 0, 0], ["Pd", "1d", 0.5, 0.5, 0.5], ["Pd", "2h", 0.5, 0.5, 0.2048], ["Be", "2g", 0, 0, 0.3493]], "relaxed_in": "r²SCAN", "starting_structure": "a calculated one from the Open Quantum Materials Database"}, "ground_state": {"method": "r²SCAN", "program": "dft", "energy_above_hull_meV_per_atom": 0, "magnetic_order": "antiferromagnetic", "kind_of_order_is_decided_in_this_method": false}, "notes_on_the_results": {"notes": ["The plasma frequency is 4.15 eV in the ab plane and 3.83 along c, with a root mean square of 4.05. On their own k-mesh, these sums have 0.27 states per eV and atom at the Fermi level.", "The resistivity times λ is 15.4 × 10⁻¹⁶ Ω m² in the ab plane and 23.8 along c, with a harmonic mean of 17.4.", "The remaining notes are on the crystal's structure and ground state.", "The magnetic order is undecided, since the lowest states are too close to rank with confidence."]}, "run_times": {"this_property": ["r²SCAN single point with band energies, 5 runs (12 atoms, 1,024 k-points, spin-polarised): from 31 s to 52 s (both of those: bands at 320 k-points) on 16 vCPUs (Intel Xeon), summing to 3.2 min.", "BoltzTraP2, band interpolation and Boltzmann transport, 3 runs (12 atoms, 24 bands): from 8 s (77 irreducible k-points) to 15 s (364 irreducible k-points) on 4 vCPUs (AMD EPYC), summing to 37 s.", "Together these used 53 vCPU-minutes."]}}